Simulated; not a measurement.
{"formula": "CaZrAl4", "space_group": "F-43m", "property": "relaxed structure and formation energy", "method": {"name": "r²SCAN", "program": "dft", "known_error": "On alloys and other crystals with few anions or none in our tests, it missed measured formation enthalpies by 0.05 eV per atom and volumes by 1.5% on average. Its competing phases and elements may have used any of our builds. Put on one zero, their energies agreed within 0.13 meV per atom in nine of ten, but about one magnetic run in fifty ended in another state."}, "notes": ["A learned potential took the relaxation's first steps, and DFT finished it. No distortion of lower symmetry was looked for, except any that an order of spins or orbitals brings, so the crystal may be unstable against one.", "The hull is built from a list of measured and predicted phases of these elements, in the same method. Most of those were relaxed by a learned potential and then loosely by DFT, which in a few left the potential's cell as it was.", "In our tests the cohesive energies of 22 transition metals missed by 0.4 eV per atom on average, and a compound carries its elements' errors in proportion.", "The states at the Fermi level are averaged over about 0.1 eV.", "The formation energy is relative to fcc Ca, ω-Zr (lower in r²SCAN than its usual form) and fcc Al.", "Our list of phases has no other structure of this formula, so none was compared."], "structure": {"cell": {"a": 7.706}, "sites": [["Ca", "4a", 0, 0, 0], ["Zr", "4c", 0.25, 0.25, 0.25], ["Al", "16e", 0.6245, 0.6245, 0.6245]], "relaxed_in": "r²SCAN", "before_relaxation": {"source": "a calculated one from the Alexandria database", "space_group": "F-43m", "cell": {"a": 7.735}, "sites": [["Ca", "4a", 0, 0, 0], ["Zr", "4c", 0.25, 0.25, 0.25], ["Al", "16e", 0.6245, 0.6245, 0.6245]]}}, "values": {"formation_energy_eV_per_atom": -0.391, "energy_above_hull_meV_per_atom": 94, "cohesive_energy_eV_per_atom": 4.08, "band_gap_eV": 0.0, "states_at_fermi_level_per_eV_per_atom": 0.68, "unenhanced_sommerfeld_coefficient_mJ_per_K2_per_mol_of_atoms": 1.59, "density_g_per_cm3": 3.47, "volume_Å3_per_atom": 19.07, "magnetic_order": "none", "dimensions_of_bonding": 3, "is_polar": false, "nearest_neighbours_Å": {"Al–Al": 2.71, "Zr–Al": 3.19, "Ca–Al": 3.2}, "neighbours": {"Ca": "12 Al at 3.20 Å and 4 Zr at 3.34 Å", "Zr": "12 Al at 3.19 Å and 4 Ca at 3.34 Å", "Al": "6 Al (3 at 2.71 and 3 at 2.74 Å), 3 Zr at 3.19 Å and 3 Ca at 3.20 Å [icosahedron]"}, "lowest_mixture_of_other_formulas": [{"formula": "CaAl2", "space_group": "Fd-3m", "share_of_atoms": 0.5, "formation_energy_eV_per_atom": -0.363, "structure_is_from": "the Materials Project"}, {"formula": "ZrAl2", "space_group": "P6_3/mmc", "share_of_atoms": 0.5, "formation_energy_eV_per_atom": -0.607, "structure_is_from": "the Materials Project"}], "energy_above_that_mixture_meV_per_atom": 94}, "notes_on_the_results": {"notes": ["No lower state came from starting with parallel or opposed spins."]}, "run_times": {"relaxation_and_ground_state": ["The learned potential PET-MAD, first guess at the structure, which DFT may not use (6 atoms): 12 s on 4 vCPUs (Intel Xeon).", "r²SCAN single point, 8 runs: from 4 s (6 atoms, 432 k-points, light settings) to 25 s (12 atoms, 216 k-points, spin-polarised, light settings) on 4 vCPUs (AMD EPYC), summing to 69 s.", "r²SCAN single point (12 atoms, 256 k-points, spin-polarised, light settings): 9 s on 16 vCPUs (AMD EPYC).", "r²SCAN relaxation (6 atoms, 7×7×7 k-mesh, 4 steps): 8 s on 4 vCPUs (AMD EPYC).", "r²SCAN single point with band energies (6 atoms, 7×7×7 k-mesh, bands at 72 k-points): 9 s on 4 vCPUs (AMD EPYC).", "Together these used 8.9 vCPU-minutes."]}}